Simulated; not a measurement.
{"formula": "RbK2LiCl4", "space_group": "Cmcm", "property": "spin–orbit splittings at the band edges", "method": {"name": "r²SCAN with spin–orbit coupling", "program": "dft", "known_error": "In our tests on 11 semiconductors with no atom heavier than tellurium, r²SCAN's split-off energies were typically 5% under the measured ones (in Carrier and Wei, arXiv:cond-mat/0403409), while its gaps are usually too narrow, and its spin splittings have had only one test against measurement (Sakano et al., arXiv:1205.3005)."}, "notes": ["The bands, and so the gap, were made self-consistent with spin–orbit coupling, with no atom moved.", "The crystal has an inversion, which with time reversal keeps every level twofold, so no band's spins are split.", "The remaining notes are on the crystal's structure and ground state.", "The gap of a halide in r²SCAN+rVV10 is typically 25 to 35% too narrow, by our tests."], "values": {"r²SCAN_gap_without_the_coupling_eV": 5.69, "r²SCAN_gap_with_the_coupling_eV": 5.67, "valence_top_at": "Γ", "conduction_bottom_at": "Γ", "valence_spin_splitting_meV": 0, "valence_spin_splitting_coefficient_α_eV_Å": 0, "conduction_spin_splitting_meV": 0, "conduction_spin_splitting_coefficient_α_eV_Å": 0}, "structure": {"cell": {"a": 4.278, "b": 14.453, "c": 15.044}, "sites": [["Rb", "4c", 0, 0.1033, 0.25], ["K", "8f", 0, 0.3644, 0.0499], ["Li", "4c", 0, 0.833, 0.25], ["Cl", "4a", 0, 0, 0], ["Cl", "4c", 0, 0.4206, 0.25], ["Cl", "8f", 0, 0.268, 0.6301]], "relaxed_in": "r²SCAN+rVV10", "starting_structure": "a calculated one from the Alexandria database"}, "ground_state": {"method": "r²SCAN+rVV10", "program": "dft", "energy_above_hull_meV_per_atom": 25, "magnetic_order": "none"}, "notes_on_the_results": {"notes": ["Without the coupling, neither edge is a threefold level that lies clear of the other bands, so no split-off energy is given."]}, "run_times": {"this_property": ["r²SCAN single point, 2 runs (16 atoms): 13 s (24 k-points) and 25 s (96 k-points) on 4 vCPUs (Intel Xeon).", "r²SCAN single point with band energies (16 atoms, 24 k-points, bands at 60 k-points): 10 s on 16 vCPUs (Intel Xeon).", "r²SCAN single point with band energies (16 atoms, 24 k-points, bands at 5 k-points): 14 s on 4 vCPUs (Intel Xeon).", "r²SCAN+SOC single point with band energies (16 atoms, 24 k-points, with a search for the band edges over many further k-points): 21 s on 16 vCPUs (Intel Xeon).", "Together these used 12 vCPU-minutes."]}}